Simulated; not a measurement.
{"formula": "DyPSe3S", "space_group": "P-1", "property": "point defect", "of": {"defect": "Se on S's site"}, "method": {"name": "r²SCAN+rVV10 supercell at one k-point, searched from several starting structures in PBEsol, corrected for its size, and set against HSE06's band edges", "program": "VASP 6.6.1, with our DFT code for the band edges and the permittivity, and pydefect 0.10.1 for the correction"}, "notes": ["Charges from +4 to −2 were calculated, in a supercell of 48 atoms whose images lie 11.0 Å apart. There, at one mean-value k-point, away from Γ, VASP relaxed 20 defect structures with PBEsol, and then, with r²SCAN+rVV10, the best at each charge that the defect held. A relaxation stops, often at its first step in the second functional, once it is predicted to gain under 4 meV more in the first or 8 meV in the second, and that gain is counted. One that runs out of steps may have up to 50 meV left. The size correction (after Kumagai and Oba) uses a static permittivity of 5.5 to 10.9 by axis.", "An electron that might trap itself beside it wasn't sought. Only the nearest neighbours are listed, so longer bonds may be left out.", "The remaining notes are on the crystal's structure and ground state.", "Dy is calculated as trivalent, with its 4f electrons held in the core, so their moment and levels are left out. Its PAW file is pslibrary's, regenerated with an added f projector that was set by agreement with VASP.", "The gap in r²SCAN+rVV10 is typically 20 to 30% too narrow, by our tests."], "caution": "Some of these results are doubtful; see the notes after them.", "values": {"stable_charges": null, "transition_levels": null, "formation_energy_with_fermi_level_at_valence_band_top_eV": null, "formation_energy_with_fermi_level_in_mid_gap_eV": null}, "structure": {"cell": {"a": 6.641, "b": 6.8, "c": 7.163, "alpha": 84.93, "beta": 88.43, "gamma": 80.18}, "sites": [["Dy", "2i", 0.2116, 0.1968, 0.0656], ["P", "2i", 0.3076, 0.7705, 0.7989], ["Se", "2i", 0.0737, 0.0423, 0.7344], ["Se", "2i", 0.1222, 0.5321, 0.7683], ["Se", "2i", 0.4267, 0.2612, 0.3841], ["S", "2i", 0.3951, 0.7777, 0.073]], "relaxed_in": "r²SCAN+rVV10", "starting_structure": "a calculated one from the Open Quantum Materials Database"}, "ground_state": {"method": "r²SCAN+rVV10", "program": "our DFT code", "energy_above_hull_meV_per_atom": 12, "magnetic_order_without_4f_moments": "none"}, "notes_on_the_results": {"notes": ["The band edges are HSE06's, by our DFT code, 2.1 eV apart. Aligned by the mean electrostatic potential, HSE06's valence-band top lies 0.29 eV below r²SCAN+rVV10's, and its conduction-band bottom 0.27 eV above r²SCAN+rVV10's, whose gap is 1.57 eV with the supercell's settings. The 4f electrons of Dy are held in the core, so any band edge, level or trapping that they would bring is left out. Unless it is said below, a deep level stays put while those edges move, so its depth changes by that edge's shift.", "The defect's levels aren't settled, since at a charge of +4 the whole cell rearranged. Started from the same rearrangement, the perfect supercell gains nothing that matters in PBEsol, so the rearrangement is the defect's own, and reaches too far for this cell.", "The study goes on without counting those runs of the defect, so none of the numbers below is settled. That leaves no calculated state at a charge of +4, though one there may be stable. It may lie far lower, so any formation energy below may be far too high, and any charge beyond those that were calculated is a guess. As the Fermi level rises through the gap, the defect's charge goes from +1 to 0. (+1/0) lies 0.32 eV above the valence-band top and 1.81 eV below the conduction-band bottom: its hole traps itself on a pair of Se that were 3.71 Å apart. That comes from the closed shell's own orbital, counted from the band edge, which avoids the self-interaction that spreads such a carrier. This level moves with that edge, so HSE06's shift is no part of its depth. This study doesn't try the perfect crystal, which may trap a hole as deeply by itself.", "At a charge of 0, it has 1 P at 2.23 Å and 2 Dy at 2.92 to 3.02 Å, where S had 1 P at 2.07 Å and 2 Dy at 2.80 to 2.90 Å. At a charge of +1 the defect has the trapped hole. It is shared by two Se, which close from 3.71 to 3.14 Å and hold 37% and 34% of its orbital.", "Formation energy, not settled: −0.06 eV with the Fermi level in mid-gap (−0.38 eV at the valence-band top and −0.06 eV at the conduction-band bottom), under the conditions of growth that favour the defect most, with chemical potentials, counted from the elements at 0 K, of 0.00 eV for Se and −0.37 eV for S, in equilibrium with solid DyPS₄ from the Materials Project and solid DyPSe₄ from OQMD. Where the energy is below zero, the defect would form until it had moved the Fermi level. These energies put the crystal 12 meV per atom above its competing phases of other formulas, which is within the functional's error, so it is taken as level with them, which narrows the chemical potentials' range or fixes them.", "At a charge of +1 the defect can capture an electron from the conduction-band bottom, which frees 1.81 eV. Its luminescence isn't settled, since its levels aren't, so these numbers are only for information. The atoms then move, by 5.2 amu^½ Å in mass-weighted distance, and give 0.54 eV to phonons, so the emission peaks at 1.27 eV. Of that relaxation, 0.08 eV is the correction for the cell's size, mostly for the ions' polarisation beyond it. The motion and its forces are only those within the cell. By the forces that set off that motion, the phonons' mean energy is 32 meV, and so the Huang–Rhys factor is 17. That makes the band 0.31 eV wide at half its height in the cold, and 0.42 eV at 300 K. The two states' parabolas cross 0.74 eV up, which is the classical barrier to capture without light. Any error in HSE06's gap passes into these energies.", "At a charge of +4 at least one starting structure didn't settle, or rearranged the whole cell, and is left out.", "These further numbers aren't settled. A state at a charge of +4 isn't counted, since the whole cell rearranged. If it is counted, then by r²SCAN+rVV10's own states, at +4, +3, +2 and 0, without the trapped one, the uncounted state at a charge of +4 misses being stable by 0.09 eV."], "on_the_method": {"known_error": "This sort of defect wasn't checked systematically, but donors' levels deeper than 0.1 eV were 0.4 eV from measured ones on average, and anion vacancies' 0.6 eV; formation energies were 0.5 eV off for Schottky and Frenkel pairs, nearly all in halides, and a like calculation of neutral oxygen vacancies was 0.8 eV off."}}, "run_times": {"this_property": ["Our DFT code, r²SCAN single point (12 atoms, 36 k-points): 14 s on 4 vCPUs (Intel Xeon).", "Our DFT code, r²SCAN single point (12 atoms, 140 k-points): 19 s on 16 vCPUs (Intel Xeon).", "Our DFT code, r²SCAN single point with band energies, 2 runs (12 atoms, 36 k-points): 10 s (bands at 66 k-points) and 12 s (bands at 126 k-points) on 16 vCPUs (AMD EPYC).", "Our DFT code, r²SCAN single point with band energies, 2 runs (12 atoms): 24 s (36 k-points, bands at 15 k-points) and 33 s (60 k-points, bands at 4 k-points) on 4 vCPUs (Intel Xeon).", "Our DFT code, HSE06 single point with band energies (12 atoms, 36 k-points, bands at 5 k-points): 3.9 min on 16 vCPUs (AMD EPYC).", "Our DFT code, r²SCAN DFPT Γ-point phonons, permittivity and Born charges with their ground state (12 atoms, 48 k-points, 576-point k-mesh for the field's response in a reduced basis): 11 min on 16 vCPUs (AMD EPYC).", "pydefect, finite-size charge corrections, 27 runs: 2 to 6 s each on 4 vCPUs, summing to 1.8 min.", "Its runs, timed or not, include those on the perfect crystal, and any on an element, but not those behind its hull of competing phases."]}}